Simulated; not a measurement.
{"formula": "Cs2HgI2F2", "space_group": "I4/mmm", "property": "effective masses", "method": {"name": "r²SCAN+rVV10 without spin–orbit coupling or phonons, as the bare bands' conductivity masses, averaged over each edge's carriers at 300 K", "program": "The DFT code and BoltzTraP2 26.3.1", "known_error": "In our tests against HSE06 with spin–orbit coupling, r²SCAN's mean masses were 8% off for the electrons of 12 semiconductors and 13% off for the holes of nine, which were mostly too light."}, "notes": ["A carrier's mass is the harmonic mean over directions.", "The distance to the next band is the least at one k-point, among the states within 0.1 eV of the edge.", "Spin–orbit coupling on its heavy atoms can change the masses markedly.", "Coordinates of k are in the reciprocal axes of the conventional cell.", "The remaining notes are on the crystal's structure and ground state.", "The gap of a halide in r²SCAN+rVV10 is typically 25 to 35% too narrow, by our tests.", "With spin–orbit coupling a gap in r²SCAN+rVV10 is usually too narrow, so it needn't be nearer the real one than the gap without."], "caution": "The crystal's structure or ground state is in some doubt; see the notes after the results.", "structure": {"cell": {"a": 5.104, "c": 16.925}, "sites": [["Cs", "4e", 0, 0, 0.3941], ["Hg", "2a", 0, 0, 0], ["I", "4e", 0, 0, 0.1632], ["F", "4c", 0, 0.5, 0]], "relaxed_in": "r²SCAN+rVV10", "starting_structure": "a calculated one from the Alexandria database"}, "values": {"electron_mass_mₑ": 0.46, "electron_masses_by_direction_mₑ": {"in the ab plane": 0.8, "along c": 0.25}, "electron_density_of_states_mass_mₑ": 0.52, "effective_density_of_conduction_states_at_300_K_per_cm3": 9.5e+18, "conduction_bottom_at": "Γ", "distance_to_the_next_conduction_band_eV": 3.31, "hole_mass_mₑ": 2.6, "hole_masses_by_direction_mₑ": {"in the ab plane": 1.8, "along c": 20}, "hole_density_of_states_mass_mₑ": 4.0, "effective_density_of_valence_states_at_300_K_per_cm3": 2e+20, "valence_top_at": "zone-boundary point k = (0.5, 0.5, 0.5)", "distance_to_the_next_valence_band_eV": 0.13}, "ground_state": {"method": "r²SCAN+rVV10", "program": "dft", "energy_above_hull_meV_per_atom": 19, "magnetic_order": "none"}, "notes_on_the_results": {"notes": ["The remaining notes are on the crystal's structure and ground state.", "The crystal lies 19 meV per atom above another structure of this formula, one from our own calculations in space group P2_1/m."]}, "run_times": {"this_property": ["r²SCAN+rVV10 single point with band energies (7 atoms, 75 k-points, bands at 30 k-points): 13 s on 4 vCPUs (Intel Xeon).", "r²SCAN+rVV10 single point with band energies, 5 runs (7 atoms, 75 k-points): from 6 s (bands at 95 k-points) to 14 s (bands at 320 k-points) on 16 vCPUs (Intel Xeon), summing to 49 s.", "BoltzTraP2, band interpolation and Boltzmann transport (7 atoms, 5 bands, 528 irreducible k-points): 9 s on 4 vCPUs (AMD EPYC).", "Together these used 15 vCPU-minutes."]}}